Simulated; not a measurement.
{"material": "amorphous SiO₂/largely crystalline HfO₂ with an oxide layer of 75% Al and 25% Ce", "family": "dipole layers between amorphous silica and largely crystalline hafnia", "design": {"dopant": "Al", "codopant": "Ce", "share": 25}, "added_cations_1e14_per_cm2": {"Al": 5.44, "Ce": 1.81}, "method": "Learned potentials made this structure. NEP89 quenched the two films, and PET-MAD relaxed them, and then, with every mass set to 25 u, melted the middle of the stack at 5000 K, held it at 3200 K for 4.5 ps, cooled it to 1400 K in 9 ps and then to 100 K, and relaxed it. r²SCAN at 500 eV (PAW, Γ point, dipole correction) then relaxed it for up to 12 steps, towards 0.12 eV/Å. Atoms tagged 0 stayed where the potentials put them, and those tagged 2 moved as one body. The undoped stacks' and crystalline oxides' values were calculated beforehand in the DFT code, with the same PAW files. A threshold shift is the vacuum step of a blank, which is the same stack with a layer of HfO₂, less this stack's.", "check_against_measurements": "This method missed its check: for six elements, differences between mean shifts were 0.32 V off, where 0.25 was allowed and predicting no change gives 0.44. That supports a large change's direction, and not its size. The other quantities are unchecked. Measured with Al alone, in other stacks: +40 mV for each 10¹⁴/cm² (Suarez-Segovia et al., IEEE Electron Device Letters), and +0.12 V for 0.56 nm of its oxide (Zheng et al., IEEE Transactions on Electron Devices, 2022). No measured shift was compared for Ce.", "limits": "There is no silicon channel, gate metal or fixed charge, and the layer was put at the interface by hand. The potentials have no explicit long-range electrostatics. PET-MAD's energies favour large dipoles more than r²SCAN's do, so it probably exaggerates differences between layers. The slab's free faces can set its gap. The melt's height is fixed by an assumed volume for each oxide, which the added thickness mostly repeats.", "note": "This is one small glass. Its step scatters from glass to glass by 0.6 to 1.2 V, depending on the layer, so only the mean of many is a prediction. A state's shares are as the DFT code divides it among the atoms, and another division would give other shares.", "zero_of_the_shifts": "The blank only adds HfO₂ to HfO₂, which should shift nothing, yet its vacuum step lies 0.26 ± 0.05 V from that of the stack with no layer, for an unknown cause. So the zero of these shifts is unsure by about that much, and those from the blank were mostly more negative than the measured ones. This layer's mean shift is negative from the blank and positive from the stack with no layer, so the calculation doesn't show which way it moves a threshold.", "threshold_shift_of_all_cells_V": {"mean": -0.021, "standard_error": 0.073, "cells": 122, "mean_from_the_stack_with_no_layer": 0.248}, "r2SCAN": {"vacuum_step_hafnia_less_silica_eV": -0.411, "slab_gap_eV": 1.664, "highest_filled_state_shares": {"O": 0.95, "Si": 0.0, "Hf": 0.04, "Ce": 0.0, "Al": 0.01}, "lowest_empty_state_shares": {"O": 0.04, "Si": 0.0, "Hf": 0.0, "Ce": 0.96, "Al": 0.0}, "threshold_shift_V": -0.043, "largest_force_left_eV_per_angstrom": 0.617, "dopants": {"Al": {"effective_coordination_number": 4.18, "oxygen_bond_angstrom": 1.787, "share_of_its_oxygens_on_Si": 0.26, "share_of_its_oxygens_on_Hf": 0.68}, "Ce": {"effective_coordination_number": 4.76, "oxygen_bond_angstrom": 2.257, "share_of_its_oxygens_on_Si": 0.17, "share_of_its_oxygens_on_Hf": 0.67}}, "Si_O_Si_bridges": 43, "oxygens_on_one_Si": 10, "O_O_bonds": 0}, "structure_from_the_learned_potentials": {"cell_angstrom": [10.5, 10.5, 29.0], "elements": "O O Si Si Si O O O Si O O Si O O Si O Si O Si Si O O O O O Si O Si O O O O Si O Si Si O O Si O O O O Si O O O O O O Si O O Si O O O O O O Si O Si O Si Si O O O Si Si O O O O O O O Hf O O Hf O Hf O Hf Hf O Hf O Hf Hf O O Hf O O O Hf O O O O O O Hf O O Hf O O Hf O O Hf O Hf O Hf O Hf Hf Hf O Hf O Hf O O O Hf O O O O O O O O O Hf O O Hf Ce O O Al Al Al Al O O O O Al O O O Al Ce O O O O", "tags": "111000111001100110111010000111100000001000100111101011110011111010111000221111211121221112211211222122211221112111112111122122111212121122111112111111111111111111111", "positions_angstrom": [[6.166, 9.876, 10.883], [9.15, 0.635, 10.787], [0.916, 6.248, 11.029], [5.177, 0.056, 6.97], [10.236, 8.836, 7.356], [8.065, 0.122, 8.669], [1.844, 2.641, 12.936], [2.377, 10.088, 10.485], [7.337, 2.014, 14.258], [1.141, 4.42, 7.75], [4.697, 5.555, 5.79], [1.041, 3.156, 11.619], [1.954, 8.756, 16.034], [2.021, 5.082, 5.385], [1.091, 3.98, 6.183], [1.935, 7.426, 11.496], [5.953, 9.429, 12.435], [6.965, 6.523, 6.933], [9.628, 9.616, 10.402], [4.812, 4.999, 9.554], [1.019, 6.313, 9.419], [5.476, 10.496, 8.533], [8.098, 6.598, 9.351], [4.266, 1.364, 6.571], [8.49, 2.088, 6.94], [3.159, 6.142, 5.915], [2.283, 10.496, 5.6], [6.631, 0.282, 9.618], [1.337, 4.753, 11.515], [1.429, 2.17, 10.385], [7.29, 6.421, 11.811], [9.384, 10.019, 6.56], [2.674, 8.983, 6.113], [4.204, 9.258, 6.691], [2.622, 1.268, 6.583], [8.585, 3.684, 6.597], [8.774, 4.814, 7.777], [2.877, 6.382, 7.503], [2.488, 1.078, 9.773], [6.706, 0.15, 6.364], [2.934, 7.616, 5.232], [1.292, 8.655, 6.945], [9.87, 0.898, 13.334], [8.154, 0.487, 7.091], [1.854, 2.555, 6.005], [8.442, 8.602, 10.77], [3.21, 4.742, 9.434], [7.717, 8.939, 16.511], [5.37, 3.926, 10.574], [9.471, 7.399, 7.163], [5.162, 2.39, 10.957], [7.084, 4.106, 6.006], [9.871, 6.484, 11.425], [9.129, 1.6, 12.075], [6.508, 1.762, 10.251], [5.248, 7.964, 12.405], [10.009, 3.853, 5.75], [5.543, 4.683, 8.153], [4.93, 10.221, 13.422], [0.199, 9.312, 11.587], [8.438, 6.993, 10.861], [5.104, 6.406, 10.302], [1.796, 9.063, 11.65], [2.164, 1.002, 8.143], [5.664, 6.505, 11.851], [2.068, 5.464, 8.566], [9.924, 2.984, 11.787], [3.931, 1.678, 10.169], [4.893, 2.487, 12.554], [8.352, 6.4, 7.796], [6.032, 5.204, 6.68], [10.206, 9.215, 8.937], [9.621, 3.301, 22.124], [2.115, 10.161, 21.505], [2.192, 1.741, 19.974], [10.011, 1.612, 20.125], [9.966, 7.744, 16.853], [10.426, 0.139, 15.615], [3.557, 8.562, 21.954], [1.978, 7.197, 18.123], [7.875, 4.155, 20.029], [8.012, 6.762, 16.399], [10.199, 8.645, 23.768], [5.955, 3.753, 20.585], [2.146, 1.566, 23.43], [3.326, 1.525, 21.767], [6.349, 0.029, 16.903], [5.302, 5.672, 20.886], [3.521, 9.604, 14.679], [4.375, 3.343, 21.92], [8.932, 1.382, 21.919], [0.869, 0.036, 19.828], [0.056, 8.56, 19.634], [7.056, 4.718, 22.664], [6.17, 10.396, 20.764], [0.643, 2.923, 15.493], [10.012, 6.995, 21.883], [7.458, 7.708, 23.695], [6.183, 6.582, 22.744], [7.425, 9.429, 13.099], [10.126, 10.136, 21.629], [1.75, 3.517, 21.63], [2.226, 8.613, 23.584], [7.859, 0.459, 18.263], [8.522, 7.264, 14.521], [0.872, 6.888, 23.344], [1.969, 6.777, 21.645], [4.797, 1.348, 20.131], [6.382, 7.437, 19.709], [4.93, 6.846, 18.462], [2.138, 4.992, 23.653], [3.799, 1.868, 18.439], [10.214, 3.378, 18.094], [4.755, 9.293, 16.315], [8.93, 9.084, 18.322], [7.053, 0.67, 15.09], [8.965, 5.205, 21.885], [6.435, 5.461, 16.315], [1.256, 3.628, 19.542], [2.467, 3.257, 17.797], [1.11, 6.854, 19.869], [3.269, 5.138, 21.945], [0.757, 3.35, 23.324], [7.889, 7.175, 18.412], [8.628, 8.504, 22.29], [10.141, 1.385, 23.612], [3.706, 8.424, 17.956], [10.466, 5.195, 20.114], [4.945, 3.649, 18.866], [7.625, 10.298, 22.288], [2.452, 2.614, 14.763], [10.162, 5.176, 23.665], [2.576, 10.418, 18.123], [5.642, 8.353, 21.506], [7.676, 6.803, 21.271], [4.962, 1.419, 16.981], [4.187, 6.728, 23.005], [4.553, 10.486, 22.192], [2.591, 0.731, 15.424], [7.833, 9.084, 20.135], [8.457, 2.518, 18.88], [7.26, 1.81, 20.713], [7.352, 2.921, 17.383], [0.933, 10.235, 23.218], [8.961, 9.206, 14.451], [2.577, 5.127, 19.847], [1.192, 5.491, 16.249], [1.148, 7.203, 16.569], [0.024, 4.265, 16.553], [10.06, 1.66, 14.909], [7.43, 3.984, 16.037], [2.316, 9.346, 13.13], [3.147, 8.314, 20.032], [5.551, 9.367, 18.918], [8.64, 2.643, 15.029], [5.055, 3.902, 13.601], [7.632, 1.896, 12.669], [0.032, 10.428, 18.017], [8.947, 4.954, 16.201], [1.316, 10.306, 16.721], [4.086, 5.206, 17.167], [3.876, 3.902, 14.94], [3.67, 6.873, 16.269], [6.432, 3.339, 14.587], [5.103, 5.427, 12.869]]}, "structure_after_r2SCAN": {"cell_angstrom": [10.5, 10.5, 29.0], "elements": "O O Si Si Si O O O Si O O Si O O Si O Si O Si Si O O O O O Si O Si O O O O Si O Si Si O O Si O O O O Si O O O O O O Si O O Si O O O O O O Si O Si O Si Si O O O Si Si O O O O O O O Hf O O Hf O Hf O Hf Hf O Hf O Hf Hf O O Hf O O O Hf O O O O O O Hf O O Hf O O Hf O O Hf O Hf O Hf O Hf Hf Hf O Hf O Hf O O O Hf O O O O O O O O O Hf O O Hf Ce O O Al Al Al Al O O O O Al O O O Al Ce O O O O", "tags": "111000111001100110111010000111100000001000100111101011110011111010111000221111211121221112211211222122211221112111112111122122111212121122111112111111111111111111111", "positions_angstrom": [[6.314, 9.741, 10.833], [9.321, 0.681, 10.65], [0.997, 6.289, 11.052], [5.177, 0.056, 6.97], [10.236, 8.836, 7.356], [8.065, 0.122, 8.669], [1.936, 2.493, 12.714], [2.349, 10.136, 10.435], [7.883, 2.183, 14.141], [1.141, 4.42, 7.75], [4.697, 5.555, 5.79], [1.162, 3.231, 11.492], [2.376, 8.922, 15.816], [2.021, 5.082, 5.385], [1.091, 3.98, 6.183], [2.004, 7.481, 11.483], [6.189, 9.47, 12.438], [6.965, 6.523, 6.933], [9.75, 9.627, 10.421], [4.839, 5.009, 9.581], [1.053, 6.319, 9.438], [5.476, 10.496, 8.533], [8.132, 6.624, 9.355], [4.266, 1.364, 6.571], [8.49, 2.088, 6.94], [3.159, 6.142, 5.915], [2.283, 10.496, 5.6], [6.649, 0.242, 9.61], [1.498, 4.821, 11.548], [1.48, 2.319, 10.183], [7.37, 6.504, 11.82], [9.384, 10.019, 6.56], [2.674, 8.983, 6.113], [4.204, 9.258, 6.691], [2.622, 1.268, 6.583], [8.585, 3.684, 6.597], [8.774, 4.814, 7.777], [2.877, 6.382, 7.503], [2.496, 1.119, 9.751], [6.706, 0.15, 6.364], [2.934, 7.616, 5.232], [1.292, 8.655, 6.945], [10.127, 1.048, 13.081], [8.154, 0.487, 7.091], [1.854, 2.555, 6.005], [8.573, 8.62, 10.789], [3.239, 4.76, 9.422], [8.514, 9.141, 16.33], [5.381, 3.899, 10.585], [9.471, 7.399, 7.163], [5.169, 2.378, 11.017], [7.084, 4.106, 6.006], [9.942, 6.469, 11.423], [9.308, 1.722, 11.866], [6.485, 1.688, 10.336], [5.349, 8.03, 12.545], [10.009, 3.853, 5.75], [5.543, 4.683, 8.153], [5.206, 10.393, 13.321], [0.297, 9.345, 11.655], [8.532, 7.02, 10.856], [5.146, 6.404, 10.364], [1.922, 9.114, 11.67], [2.164, 1.002, 8.143], [5.752, 6.584, 11.892], [2.068, 5.464, 8.566], [10.036, 3.126, 11.57], [3.931, 1.66, 10.284], [4.908, 2.582, 12.668], [8.352, 6.4, 7.796], [6.032, 5.204, 6.68], [10.206, 9.215, 8.937], [10.425, 3.555, 21.895], [2.919, 10.415, 21.276], [3.041, 1.992, 19.716], [10.858, 1.906, 19.913], [10.7, 7.748, 17.009], [11.016, 0.437, 15.319], [4.362, 8.816, 21.725], [2.883, 7.353, 17.855], [8.675, 4.37, 19.755], [8.87, 6.925, 16.224], [11.003, 8.899, 23.54], [6.786, 3.974, 20.367], [2.95, 1.82, 23.201], [4.13, 1.779, 21.538], [7.014, 0.173, 16.781], [6.092, 5.935, 20.62], [4.038, 9.254, 14.554], [5.179, 3.597, 21.691], [9.736, 1.636, 21.69], [1.681, 0.283, 19.545], [0.914, 8.812, 19.419], [7.86, 4.971, 22.436], [7.001, 10.646, 20.539], [1.46, 3.044, 15.183], [10.816, 7.249, 21.654], [8.262, 7.962, 23.466], [6.987, 6.835, 22.515], [7.647, 9.39, 13.094], [10.93, 10.39, 21.4], [2.554, 3.771, 21.402], [3.03, 8.867, 23.355], [8.501, 0.664, 18.156], [9.548, 7.523, 14.407], [1.676, 7.142, 23.115], [2.773, 7.031, 21.416], [5.636, 1.627, 19.912], [7.021, 7.6, 19.469], [5.576, 7.079, 18.061], [2.942, 5.246, 23.424], [4.677, 2.327, 18.266], [11.026, 3.548, 17.852], [5.382, 9.53, 16.142], [9.662, 9.264, 18.185], [7.727, 0.836, 14.966], [9.769, 5.459, 21.656], [7.316, 5.705, 15.955], [2.002, 3.842, 19.343], [3.229, 3.648, 17.677], [1.913, 7.06, 19.64], [4.073, 5.392, 21.716], [1.562, 3.604, 23.096], [8.5, 7.386, 18.203], [9.432, 8.758, 22.061], [10.945, 1.638, 23.383], [4.432, 8.808, 17.838], [11.241, 5.444, 19.887], [5.779, 3.953, 18.645], [8.429, 10.552, 22.059], [3.216, 2.396, 14.228], [10.966, 5.429, 23.436], [3.169, 10.541, 17.93], [6.446, 8.607, 21.278], [8.46, 7.046, 21.034], [5.713, 1.626, 16.821], [4.991, 6.982, 22.776], [5.357, 10.74, 21.963], [3.215, 0.716, 15.245], [8.612, 9.284, 19.947], [9.25, 2.71, 18.622], [8.065, 2.072, 20.512], [8.193, 3.138, 17.11], [1.737, 10.488, 22.989], [9.46, 9.509, 14.192], [3.341, 5.389, 19.636], [2.064, 5.675, 16.111], [1.793, 7.377, 16.444], [0.92, 4.37, 16.293], [10.745, 1.946, 14.509], [8.262, 4.224, 15.775], [2.603, 9.411, 13.066], [3.972, 8.547, 19.826], [6.289, 9.565, 18.694], [9.261, 2.911, 14.671], [5.484, 4.001, 13.685], [7.85, 2.01, 12.528], [0.661, 10.692, 17.786], [9.84, 5.118, 15.969], [1.91, 10.546, 16.43], [4.471, 5.597, 16.861], [4.298, 3.845, 14.966], [4.276, 7.234, 15.566], [6.96, 3.476, 14.495], [5.264, 5.47, 12.904]]}, "run_times": ["melt and quench of 2 cells with the learned potential PET-MAD, 64 runs (165 atoms): 2,062 to 5,563 s each on 4 vCPUs (AMD EPYC, Intel Xeon).", "r²SCAN relaxation, 128 runs (165 atoms): 349 to 7,947 s each on 16 vCPUs (AMD EPYC, Intel Xeon).", "HSE06 single point, 4 runs (165 atoms): 695 to 924 s each on 16 vCPUs (AMD EPYC)."]}